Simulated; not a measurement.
{"title": "Diffusion of Sc through hexagonal NbN, by Nb vacancies", "series": ["Guests in hexagonal NbN, on the Nb site", "Sc in conducting nitrides, on a metal's site"], "method": "Plane-wave PAW DFT in our DFT code, in a neutral periodic cell of the ideal crystal, of fixed size, at 0 K, with no zero-point energy or spin–orbit coupling. The learned potential PET-OMat-S 1.0 proposed starting structures, and gives none of the values. r²SCAN relaxed them with quicker settings: a 2×2×2 k-mesh, a smearing of 0.2 eV, coarser grids, larger cores for a host's late metals, and plane waves that fade out around 390 eV. r²SCAN's energies are single points at those structures, on a 6×6×6 mesh (interpolated from a coarser one) with that cutoff at 510 eV and a search for lower electronic and magnetic states, and are extrapolated from a smearing of 0.1 eV to none. PBEsol, RPBE and optB86b-vdW gave single points on the coarse mesh, with spin only where r²SCAN has moments and with those structures stretched to each one's own lattice, and take r²SCAN's correction for the mesh.", "search": "The potential found 6 forms and tried 34 paths between them. r²SCAN then made 7 relaxations, screened the saddles that could matter by single points, and made 6 climbing-image elastic bands, from bent starts. No saddle's vibrations were calculated. The search allows one vacancy, within 5.2 Å of the guest, and at most one host atom on a wrong site, so it leaves out clusters of vacancies. This is diffusion through the perfect lattice, while in a real film grain boundaries are often much faster.", "definitions": "The migration barrier is the highest saddle of the lowest path found on which the guest can travel without end, over the defect's lowest form. The pair has to travel as a whole, so the vacancy must also get round the guest, or leave it and come back. A binding energy is positive where the two attract. The activation energies are the highest saddle over the lone guest on its site, with and without the cost of making the vacancy, and hold at low temperature while few guests are paired. But where a vacancy costs less than the binding energy, most guests on these sites are paired in equilibrium, so the one with equilibrium vacancies counts from the pair, and equals the migration barrier. Clusters aren't allowed for. A guest that prefers another sort of site has to pay that difference too. A removed host atom goes to a reservoir at either of two limits. Each is where the host meets that pure element (body-centred cubic Nb; N₂ gas) or, if that comes first, where the other element's vacancies cost nothing. Each method has its own limits, which are named as in r²SCAN. These are outer bounds, which ignore antisites, the host's other compounds and any that the guest would form. A relaxation volume is by how much the defect would swell the crystal at a fixed shape (which the bulk modulus also assumes), and directions are on the conventional cell's three axes.", "known_errors": "Against measurements, the main method's activation energies with equilibrium vacancies, taken at a pure element's chemical potential or midway between the two and not at these records' narrower limits, were 51% off on average (2.25 eV, and at worst 101% too high, for Mo in MoSi₂) for 10 cases in TiC, ZrC, NbC, NiAl, MoSi₂, TiSi₂, CoSi₂ and TiN, and 9 were too high. That misses our mark for the values. The other functionals erred alike. The cell's size and the search's limits explain a part. The rest, which wasn't tested, is probably that real samples are off stoichiometry, and diffuse by clusters of defects or along boundaries. So diffusion in a real film may be many decades faster. The barrier wasn't checked apart from the other terms. In tests, a final mesh 1.6 times as dense moved 9 barriers by 0.01 eV on average (0.4% of their size, and 0.03 eV at most), and 21 vacancies' formation energies by 0.03 eV on average (1.4% of their size, and 0.13 eV at most). Cells of twice the size moved 14 barriers by 0.09 eV on average (3.0% of their size, and 0.39 eV at most), and 12 vacancies' formation energies by 0.07 eV on average (2.3% of their size, and 0.29 eV at most). VASP in our DFT code's place moved 7 barriers by 0.01 eV on average (0.3% of their size, and 0.02 eV at most), and 4 vacancies' formation energies by 0.01 eV on average (0.3% of their size, and 0.02 eV at most). The search can miss a lower path or form. Of 53 routes that a test searched again, twice as hard and with other potentials, 4 ended with a saddle or a resting form over 0.1 eV lower, and 2 with one that much higher, by up to 23% of the barrier. Binding energies are less sure in proportion. The denser mesh moved 7 of them by 0.03 eV on average (9% of their size, and 0.06 eV at most), and the larger cells moved 10 by 0.04 eV (10%, and 0.14 eV at most).", "host": {"name": "hexagonal NbN", "structure": "WC type", "space_group": "P-6m2 (187)", "r²SCAN lattice constants, Å": [2.953, 2.953, 2.876], "r²SCAN bulk modulus, GPa": 332, "supercell": "128 sites, at least 11.5 Å from their images", "formation energy, eV per atom": {"r²SCAN": -1.33, "PBEsol": -1.33, "RPBE": -0.95, "optB86b-vdW": -1.34}, "r²SCAN mean Bader charges, e": {"Nb": 1.59, "N": -1.59}, "r²SCAN chemical potentials, in eV from the pure elements'": {"Nb-rich": {"Nb": 0.0, "N": -2.66}, "N-rich": {"Nb": -2.66, "N": 0.0}}}, "values": {"migration barrier, eV": {"r²SCAN": 3.11, "PBEsol": 3.14, "RPBE": 2.95, "optB86b-vdW": 3.08}, "vacancy's formation energy, eV": {"against pure Nb": {"r²SCAN": 3.69, "PBEsol": 3.69, "RPBE": 3.07, "optB86b-vdW": 3.71}, "Nb-rich": {"r²SCAN": 3.69, "PBEsol": 3.69, "RPBE": 3.07, "optB86b-vdW": 3.71}, "N-rich": {"r²SCAN": 1.03, "PBEsol": 1.03, "RPBE": 1.17, "optB86b-vdW": 1.04}}, "activation energy with equilibrium vacancies, eV": {"Nb-rich": {"r²SCAN": 6.2, "PBEsol": 6.36, "RPBE": 5.5, "optB86b-vdW": 6.32}, "N-rich": {"r²SCAN": 3.54, "PBEsol": 3.69, "RPBE": 3.59, "optB86b-vdW": 3.65}}, "binding energy of the lowest pair, eV": {"r²SCAN": 0.6, "PBEsol": 0.47, "RPBE": 0.53, "optB86b-vdW": 0.48}, "activation energy at a fixed concentration of vacancies, eV": {"r²SCAN": 2.51, "PBEsol": 2.67, "RPBE": 2.42, "optB86b-vdW": 2.6}, "r²SCAN binding energy of a pair 5.11 Å apart, partly with the quicker settings, eV": 0.18, "the path's highest hop that moves the guest": {"in which": "the guest moves 2.85 Å", "its top over the lowest pair, eV": {"r²SCAN": 1.78, "PBEsol": 1.84, "RPBE": 1.71, "optB86b-vdW": 1.82}}, "directions": "That barrier is for travel within the (0 0 1) plane or any equivalent. A vacancy that goes further than 5.2 Å from the guest wasn't tried, and might open more directions at that barrier.", "migration barrier in all three dimensions (an upper bound), eV": {"r²SCAN": 3.54, "PBEsol": 3.5, "RPBE": 3.3, "optB86b-vdW": 3.45}, "agreement": "r²SCAN, PBEsol, RPBE and optB86b-vdW put the migration barrier from 2.95 to 3.14 eV, a spread of 6% of r²SCAN's value."}, "rates": {"about": "Each is log₁₀ of a rate in s⁻¹, as ν exp(−E/kT) with that functional's energy. ν is 4.4 THz, the frequency in a sine-shaped well of the limiting hop's r²SCAN height, length and mass. That leaves out the entropy and the number of equivalent hops, which can add two or more decades, and an error of 0.1 eV is 0.75 decades at 400 °C.", "one pair's passages over the highest saddle": {"100 °C": {"r²SCAN": -29.4, "PBEsol": -29.8, "RPBE": -27.2, "optB86b-vdW": -29.0}, "400 °C": {"r²SCAN": -10.6, "PBEsol": -10.9, "RPBE": -9.4, "optB86b-vdW": -10.4}, "800 °C": {"r²SCAN": -2.0, "PBEsol": -2.1, "RPBE": -1.2, "optB86b-vdW": -1.8}}}, "the lowest form, in r²SCAN": {"form": "The guest is on a site of Nb, 0.06 Å from its centre. Empty site: Nb (2.9 Å from the guest).", "guest's nearest atoms' distances, Å": {"N": [2.22, 2.22, 2.28, 2.28, 2.28, 2.28], "Nb": [2.85, 2.86, 2.86]}, "guest's Bader charge, e": 1.68, "guest's Bader volume, Å³": 8.9, "guest's moment, μB": 0.0, "relaxation volume, Å³": -4.1, "atoms around the guest (x y z from it, Å)": "N 1.35 -0.90 1.51; N 1.35 -0.90 -1.51; N -0.03 1.75 1.45; N -0.03 1.75 -1.45; N -1.54 -0.83 1.46; N -1.54 -0.83 -1.46; Nb 1.42 -2.47 0.00; Nb -0.05 0.01 2.86; Nb -0.05 0.01 -2.86; Nb -1.52 -2.54 0.00; Nb 1.46 2.61 0.00; Nb -1.52 2.59 0.00; Nb -3.01 0.03 0.00"}, "the highest saddle, in r²SCAN": {"on a hop in which": "an atom of Nb moves 2.87 Å", "that atom's nearest atoms' distances, Å": {"N": [1.99, 1.99, 2.39, 2.39, 2.52, 2.52], "Nb": [2.49]}, "guest's nearest atoms' distances, Å": {"N": [2.22, 2.22, 2.28, 2.28, 2.29, 2.29], "Nb": [2.87, 2.87, 2.87]}, "guest's Bader charge, e": 1.68, "guest's Bader volume, Å³": 8.9, "guest's moment, μB": 0.0, "relaxation volume, Å³": -1.5, "atoms around the guest (x y z from it, Å)": "N 1.34 -0.91 -1.52; N 1.34 -0.91 1.52; N -0.07 1.76 -1.45; N -0.07 1.76 1.45; N -1.54 -0.85 -1.46; N -1.54 -0.85 1.46; Nb -0.07 0.01 -2.87; Nb -0.07 0.01 2.87; Nb 1.41 -2.50 0.00; Nb -2.97 0.02 0.00; Nb 1.40 2.62 0.00; Nb -1.52 -2.56 0.00; Nb -1.55 2.59 0.00"}, "path": {"about": "Energies here are r²SCAN's with the quicker settings, over form A, which is the lowest with the final ones. These hops can be repeated without end, and each round advances the guest by 2.56 Å along [1 -1 0] on average.", "forms": {"A": {"energy, eV": 0.0, "form": "The guest is on a site of Nb, 0.06 Å from its centre. Empty site: Nb (2.9 Å from the guest)."}, "B": {"energy, eV": 0.42, "form": "The guest is on a site of Nb, 0.01 Å from its centre. Empty site: Nb (5.1 Å from the guest)."}}, "hops": [{"from": "A", "to": "B", "in which": "an atom of Nb moves 2.87 Å", "top, eV": 3.09}, {"from": "B", "to": "A", "in which": "an atom of Nb moves 2.87 Å", "top, eV": 3.09}, {"from": "A", "to": "A", "in which": "an atom of Nb moves 2.86 Å", "top, eV": 2.7}, {"from": "A", "to": "A", "in which": "the guest moves 2.85 Å", "top, eV": 1.82}]}, "run_times": ["r²SCAN relaxation of the perfect supercell, in our DFT code (128 atoms): 78 s on 16 vCPUs (AMD EPYC).", "r²SCAN single points at the full cutoff, on the fine mesh with a search for lower electronic states, and on the coarse mesh, in our DFT code, 2 runs (127 to 128 atoms): 542 to 914 s each on 16 vCPUs (AMD EPYC).", "single points in PBEsol, RPBE, optB86b-vdW, in our DFT code, 2 runs (127 to 128 atoms): 111 to 141 s each on 8 vCPUs (AMD EPYC).", "relaxations of a reference crystal or molecule in each functional, in our DFT code, 8 runs (1 to 2 atoms): 7 to 20 s each on 8 vCPUs (AMD EPYC).", "a search for forms and paths with the learned potential PET-OMat-S 1.0, which only proposes structures (127 atoms): 418 s on 8 vCPUs (AMD EPYC).", "a stretch of the search for the lowest path, which is many r²SCAN relaxations and elastic bands, in our DFT code (127 atoms): 163 s on one H100.", "r²SCAN single points at the full cutoff, on the fine mesh with a search for lower electronic states, and on the coarse mesh, in our DFT code, 5 runs (127 to 128 atoms): 39 to 86 s each on one H100.", "single points in PBEsol, RPBE, optB86b-vdW, in our DFT code, 2 runs (127 to 128 atoms): 24 to 43 s each on one H100.", "a search for single sites' forms with the learned potential PET-OMat-S 1.0, which only proposes structures, 2 runs (127 to 128 atoms): 71 to 329 s each on 4 vCPUs (AMD EPYC).", "r²SCAN relaxations of one site, in our DFT code, 2 runs (127 to 128 atoms): 87 to 106 s each on 8 vCPUs (AMD EPYC, AMD EPYC 9755)."]}